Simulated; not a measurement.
{"formula": "PtTiS4", "space_group": "P2/m", "property": "orbital make-up of the electronic states", "method": {"name": "r²SCAN+rVV10, with Löwdin's projections of the states", "program": "our DFT code", "known_error": "In our tests on 61 crystals, our DFT code and VASP agreed within 0.05 eV on a centre and 1 point on a share nine times in ten, but another choice of orbitals often changes a share by 10 to 60% of itself, and typically moves a centre by 0.1 eV, or by 0.3 for an early metal's d and 0.7 for a metal's p."}, "notes": ["Our DFT code projects the states on free atoms' orbitals, made orthogonal by Löwdin's method, and our own script averages over energy, so counts and shares are approximate.", "A shell's centre is the mean energy of the middle 80% of its filled states, over all its element's atoms, and its marks are the means around their 10% and 90% points. Its count includes its share of the bonds, so a formally empty shell has one too.", "Energies are from the valence-band top, and states are counted down to −12 eV, or −17 for Ti 3d and S 3p. A shell may have gaps between its marks, so its centre is a mean and needn't be a level. Weight in a distant band can pull a mark far out, and the centre too.", "The shares of the highest filled and the lowest empty state are means over any states that are degenerate with them. Those within 0.3 eV can differ, since a flatter band nearby can outweigh that state.", "The rest of the states lies in shells that aren't named, such as most elements' outer s, or in no orbital, as between the atoms. Most metals' empty p shells aren't projected on, so their neighbours' counts and shares take in part of that weight.", "These states are calculated without spin–orbit coupling, which would split Pt 5d."], "caution": "The crystal's structure or ground state is in some doubt; see the notes after the results.", "values": {"filled_shells": {"Pt 5d": {"electrons_per_atom": 8.2, "centre_eV": -4.26, "lower_mark_eV": -6.0, "upper_mark_eV": -1.5}, "Ti 3d": {"electrons_per_atom": 2.5, "centre_eV": -3.16, "lower_mark_eV": null, "upper_mark_eV": -1.4}, "S 3p": {"electrons_per_atom": 4.5, "centre_eV": -3.04, "lower_mark_eV": -5.8, "upper_mark_eV": -0.7}}, "shares_within_0.3_eV_of_the_valence_band_top_percent": {"S 3p": 82, "Pt 5d": 12, "Ti 3d": 3, "the rest": 2}, "shares_within_0.3_eV_of_the_conduction_band_bottom_percent": {"Ti 3d": 65, "S 3p": 17, "Pt 5d": 13, "the rest": 5}, "shares_of_the_highest_filled_state_percent": {"S 3p": 99, "the rest": 1}, "shares_of_the_lowest_empty_state_percent": {"Ti 3d": 45, "S 3p": 23, "Pt 5d": 23, "the rest": 9}}, "structure": {"cell": {"a": 5.841, "b": 3.485, "c": 5.698, "beta": 88.66}, "sites": [["Pt", "1a", 0, 0, 0], ["Ti", "1e", 0.5, 0.5, 0], ["S", "2m", 0.3298, 0, 0.2475], ["S", "2n", 0.1619, 0.5, 0.7609]], "relaxed_in": "r²SCAN+rVV10", "starting_structure": "a calculated one from the Open Quantum Materials Database"}, "ground_state": {"method": "r²SCAN+rVV10", "program": "our DFT code", "energy_above_hull_meV_per_atom": 79, "magnetic_order": "none"}, "notes_on_the_results": {"notes": ["Part of Ti 3d lies far down, among the s bands, which pull its lower mark down to −8.4 eV, so that isn't given as a value.", "The remaining notes are on the crystal's structure and ground state.", "The crystal's relaxation moved far from the starting structure.", "At its size, the gap in r²SCAN+rVV10 is typically 20 to 40% too narrow, by our tests, and can be under half the real one."]}, "run_times": {"this_property": ["Our DFT code, r²SCAN+rVV10 single point with density of states (6 atoms, 225 k-points, 1,600-point k-mesh for the density of states): 15 s on 16 vCPUs (AMD EPYC)."]}}